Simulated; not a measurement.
{"formula": "PuB2O6", "space_group": "C2", "property": "relaxed structure and formation energy", "method": {"name": "r²SCAN+rVV10", "program": "dft", "known_error": "On compounds of Pa to Cm in our tests, with or without rVV10, it missed over 50 measured formation enthalpies by 0.07 to 0.08 eV per atom and 147 volumes by 2.2% on average."}, "notes": ["A learned potential took the relaxation's first steps, and DFT finished it. No distortion of lower symmetry was looked for, except any that an order of spins or orbitals brings, so the crystal may be unstable against one.", "The values with spin–orbit coupling rest on a further run, with no atom moved and the spins started along c. All the others leave it out. With Pa to Cm we haven't tested the coupling's effect on the formation energy against measurement, and it can differ much between functionals and between programs.", "The hull is built from a list of measured and predicted phases of these elements, in the same method. Most of those were relaxed by a learned potential and then loosely by DFT, which in a few left the potential's cell as it was.", "In our tests the cohesive energies of Th to Cm missed by up to 1 eV per atom.", "The density takes Pu's mass number as 244.", "A label such as O1 counts that element's sites, in the structure's order.", "A partly filled 5f shell has several states in r²SCAN, and a calculation can end in one that is up to 0.1 eV per atom above the lowest, with another gap and another ranking of the magnetic orders.", "The moments on plutonium are the spins alone, without the orbital moment, which opposes the spin and is usually as large or larger. The real moments on plutonium, and their order, may be quite different, or they may vanish.", "Plutonium has no stable isotope, so this crystal is radioactive.", "r²SCAN+rVV10 can choose the wrong magnetic order, or give one to a crystal that really has none."], "caution": "Some of these results are doubtful; see the notes after them.", "values": {"formation_energy_eV_per_atom": -2.661, "energy_above_hull_meV_per_atom": 0, "cohesive_energy_eV_per_atom": 6.37, "band_gap_eV": 1.36, "gap_is_direct": true, "least_direct_gap_eV": 1.36, "density_g_per_cm3": 5.28, "volume_Å3_per_atom": 12.64, "magnetic_order": "ferromagnetic", "kind_of_order_is_decided_in_this_method": false, "net_moment_μB_per_formula_unit": 2.0, "formation_energy_with_spin_orbit_eV_per_atom": -2.692, "band_gap_with_spin_orbit_eV": 1.34, "dimensions_of_bonding": 2, "is_polar": true, "nearest_neighbours_Å": {"B–O": 1.33, "Pu–O": 1.74}, "neighbours": {"Pu": "8 O (2 at 1.74 and 6 at 2.39 to 2.60 Å, the nearest two 179° apart) [distorted PuO₈ hexagonal bipyramid]", "B": "3 O (1 at 1.33, 1 at 1.38 and 1 at 1.39 Å)", "O1": "1 B at 1.33 Å and 2 Pu at 2.39 and 2.46 Å", "O2": "1 Pu at 1.74 Å", "O3": "2 B at 1.38 and 1.39 Å (124° apart) and 1 Pu at 2.60 Å"}, "lowest_mixture_of_other_formulas": [{"formula": "PuB4O8", "space_group": "C2/c", "share_of_atoms": 0.722, "formation_energy_eV_per_atom": -2.828, "structure_is_by_analogy": true}, {"formula": "PuO2", "space_group": "Fm-3m", "share_of_atoms": 0.167, "formation_energy_eV_per_atom": -3.627, "structure_is_from": "the Materials Project"}, {"formula": "O2", "space_group": "C2/m", "share_of_atoms": 0.111, "formation_energy_eV_per_atom": -0.068, "structure_is_from": "the Materials Project"}], "energy_above_that_mixture_meV_per_atom": -7}, "structure": {"cell": {"a": 10.388, "b": 4.17, "c": 5.562, "beta": 109.21}, "sites": [["Pu", "2a", 0, 0, 0], ["B", "4c", 0.2002, 0.6007, 0.3951], ["O", "4c", 0.1007, 0.4912, 0.1953], ["O", "4c", 0.1017, 0.997, 0.8059], ["O", "4c", 0.2152, 0.9314, 0.4013]], "relaxed_in": "r²SCAN+rVV10", "before_relaxation": {"source": "a guess, made by putting other elements into another crystal's structure, and relaxing or resizing it with learned potentials", "space_group": "C2", "cell": {"a": 10.784, "b": 4.169, "c": 5.79, "beta": 111.88}, "sites": [["Pu", "2a", 0, 0, 0], ["B", "4c", 0.1989, 0.5986, 0.397], ["O", "4c", 0.0985, 0.4869, 0.2024], ["O", "4c", 0.1053, 0.9974, 0.8307], ["O", "4c", 0.209, 0.9306, 0.4091]]}}, "notes_on_the_results": {"notes": ["Through its 8 O, Pu shares edges with 2 Pu and 2 B, and corners with 4 B. Through its 3 O, B shares an edge with 1 Pu, and corners with 2 Pu and 2 B (B–O–B 124°).", "The strongest bonds, judged by their lengths, form layers, and the shortest contact between those is B–O at 2.68 Å.", "The formation energy is relative to distorted δ-Pu (not its usual form, antiferromagnetic in r²SCAN+rVV10, unlike the real metal), α-rhombohedral B and O₂ molecules.", "Another structure of this formula, one built by analogy in space group C2/c, is level with the crystal, and has nearly the same volume.", "The magnetic order is undecided, since the lowest states are too close to rank with confidence.", "The band gap is direct, at Γ. Both edges of the gap belong to the majority spin. The conduction bands are as low at the zone-boundary point k = (1, 0, −0.5), to within 0.01 eV. r²SCAN puts the filled 5f levels of plutonium too high and the empty ones too low, so the real gap may be much wider than r²SCAN's, as it was by 1.5 to 2 eV in our tests of three dioxides. Here k is in the reciprocal axes of the conventional cell."]}, "run_times": {"relaxation_and_ground_state": ["The learned potential PET-OMat, first guess at the structure, which DFT may not use (9 atoms): 9 s on 4 vCPUs (AMD EPYC).", "r²SCAN+rVV10 single point, 8 runs (9 atoms): from 14 s (100 k-points, light settings) to 46 s (144 k-points, spin-polarised, light settings) on 4 vCPUs (AMD EPYC), summing to 4.3 min.", "r²SCAN+rVV10 single point, 19 runs (spin-polarised): from 10 s (18 atoms, 48 k-points, light settings) to 2.2 min (36 atoms, 36 k-points, light settings) on 16 vCPUs (AMD EPYC), summing to 13 min.", "r²SCAN+rVV10 relaxation, 6 runs (spin-polarised): from 32 s (9 atoms, 100 k-points, 2 steps) to 2.5 min (9 atoms, 80 k-points, 16 steps) on 16 vCPUs, summing to 8.1 min.", "r²SCAN+rVV10 single point with band energies, 2 runs (9 atoms, 360 k-points, spin-polarised): 50 s (bands at 10 k-points) and 55 s (bands at 140 k-points) on 16 vCPUs (Intel Xeon).", "r²SCAN+rVV10 single point with band energies (9 atoms, 60 k-points, bands at 16 k-points, spin-polarised): 61 s on 4 vCPUs (AMD EPYC).", "r²SCAN+rVV10+SOC single point with band energies (9 atoms, 60 k-points, bands at 16 k-points): 35 s on 16 vCPUs (AMD EPYC).", "Together these used 6.7 vCPU-hours."]}}